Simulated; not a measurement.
{"formula": "Rh3Ge2", "space_group": "Cmcm", "property": "orbital make-up of the electronic states", "method": {"name": "r²SCAN, with Löwdin's projections of the states", "program": "our DFT code", "known_error": "In our tests on 61 crystals, our DFT code and VASP agreed within 0.05 eV on a centre and 1 point on a share nine times in ten, but another choice of orbitals often changes a share by 10 to 60% of itself, and typically moves a centre by 0.1 eV, or by 0.3 for an early metal's d and 0.7 for a metal's p."}, "notes": ["Our DFT code projects the states on free atoms' orbitals, made orthogonal by Löwdin's method, and our own script averages over energy, so counts and shares are approximate.", "A shell's centre is the mean energy of the middle 80% of its filled states, over all its element's atoms, and its marks are the means around their 10% and 90% points. Its count includes its share of the bonds, so a formally empty shell has one too.", "Energies are from the Fermi level, and states are counted down to −12 eV, or −17 for Ge 4s and Ge 4p. A shell may have gaps between its marks, so its centre is a mean and needn't be a level. Weight in a distant band can pull a mark far out, and the centre too.", "Densities of states are of both spins, and are converged to about 5%, except beside narrow peaks and in dips. Those at the Fermi level are averaged over about 0.1 eV, so beside a steep edge they take in its tail.", "The rest of the states lies in shells that aren't named, such as most elements' outer s, or in no orbital, as between the atoms. Most metals' empty p shells aren't projected on, so their neighbours' counts and shares take in part of that weight."], "structure": {"cell": {"a": 2.998, "b": 12.594, "c": 7.733}, "sites": [["Rh", "4c", 0, 0.4633, 0.25], ["Rh", "8f", 0, 0.3429, 0.561], ["Ge", "4a", 0, 0, 0], ["Ge", "4c", 0, 0.2679, 0.25]], "relaxed_in": "r²SCAN", "starting_structure": "a calculated one from the Open Quantum Materials Database"}, "values": {"filled_shells": {"Rh 4d": {"electrons_per_atom": 8.4, "centre_eV": -2.81, "lower_mark_eV": -5.3, "upper_mark_eV": -1.0}, "Ge 4s": {"electrons_per_atom": 1.4, "centre_eV": -9.62, "lower_mark_eV": -11.2, "upper_mark_eV": -4.7}, "Ge 4p": {"electrons_per_atom": 2.6, "centre_eV": -4.26, "lower_mark_eV": -6.9, "upper_mark_eV": -1.4}}, "states_at_the_fermi_level_per_eV_per_atom": 0.55, "mean_states_per_eV_per_atom_in_ranges_from_the_fermi_level": {"−1.5 to 0 eV": 0.8, "−0.3 to 0 eV": 0.41, "0 to 0.3 eV": 0.65, "0 to 1.5 eV": 0.43}, "shares_at_the_fermi_level_percent": {"Rh 4d": 82, "Ge 4p": 12, "Ge 4s": 2, "the rest": 3}, "states_at_the_fermi_level_per_eV_per_atom_of_its_element": {"Rh 4d": 0.75, "Ge 4s": 0.029, "Ge 4p": 0.17}}, "ground_state": {"method": "r²SCAN", "program": "our DFT code", "energy_above_hull_meV_per_atom": 34, "magnetic_order": "none"}, "notes_on_the_results": {"notes": ["Within 1.5 eV of the Fermi level the density of states, per eV and atom and averaged over about 0.1 eV, is highest (1.50) at −1.30 eV. Within 1.5 eV of the Fermi level it is lowest (0.24) at +0.55 eV.", "The remaining notes are on the crystal's structure and ground state.", "The crystal lies 34 meV per atom above another structure of this formula, one built by analogy with a form of Rh₃Si₂, in space group P-3m1."]}, "run_times": {"this_property": ["Our DFT code, r²SCAN single point with density of states (10 atoms, 720 k-points, 4,356-point k-mesh for the density of states): 34 s on 16 vCPUs (AMD EPYC)."]}}